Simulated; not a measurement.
{"material": "amorphous Sn₇₀Si₃₀ oxide", "family": "amorphous oxide semiconductors", "design": {"base": "Sn", "second": "Si", "second_percent": 30, "third": null, "third_percent": 0, "fourth": null, "fourth_percent": 0}, "nominal_atomic_percent": {"O": 66.67, "Si": 10.0, "Sn": 23.33}, "method": "One cell of this glass, which learned potentials quenched from the melt and DFT then relaxed. One cell's values scatter about the glass's. Springs kept the hot anions from pairing. So fast a quench leaves more disorder than a real glass has, and the composition may really crystallise or unmix. VASP then calculated the cells in r²SCAN+rVV10 at one k-point, without spin. A cell counts as relaxed if no force is over 0.15 eV/Å. A learned potential proposes how the ions follow a strain or a field, and directions in which it slides are pinned. That can leave one cell's modulus a fifth too high. The moduli are Voigt's averages, an upper bound. Neighbours are counted within 1.32 times the cation's usual distance to its three nearest anions, and their means are over the cations. The mean bond length averages each kind of bond's median. The formation energy is from the elements' crystals and molecules, whose runs had their own cutoff and k-meshes, with no correction. The electrons' responses are plain r²SCAN's. ε∞ is from our DFT code, by perturbation theory on a 3×3×3 mesh, with the cells as VASP had relaxed them. The ions' part of κ is VASP's, with Born charges from a finite field at one k-point. The spectrum is VASP's, of independent electrons on a 3×3×3 mesh, with the empty bands raised by HSE06's shift. Tauc's line is fitted where α is 30,000 to 200,000 per cm, and no gap is given where it ends well below the cells' lowest transitions. The index is at 633 nm, from our DFT code's ε∞, with that spectrum's dispersion.", "check_against_measurements": {"summary": "Against measurements on dense films and bulk glasses of oxides and oxynitrides, this method's mean error, and its root-mean-square error in a change, were: density 1% low and 5% (45 cases); Young's modulus 18% low and 21% (29 cases); index 1% high and 3% (34 cases); dielectric constant κ 3% low and 37% (76 cases); Tauc gap 13% low and 23% (31 cases, and 1 with no value). Over amorphous materials of all sorts, they were 1% high and 2% for 50 bond lengths, and 1% high and 13% for 53 coordination numbers. No formation energy or thermal conductivity was compared. Those cases had ε∞ from VASP's finite field at one k-point, so the index and κ with our DFT code's ε∞ haven't been compared with measurements.", "properties": {"density": {"bar": "met", "least_change_taken_as_resolved": "12%"}, "Young's modulus": {"bar": "missed, with an error in a change of 21% (23% among films), against a bar of 11% and 64% for predicting no change", "least_change_taken_as_resolved": "26%"}, "refractive index": {"bar": "missed, with an error in a change of 4.1% among films, against a bar of 3.5% and 19% for predicting no change", "least_change_taken_as_resolved": "7%"}, "dielectric constant κ": {"bar": "missed, with an error in a change of 37% (45% among films), against a bar of 15% and 90% for predicting no change", "least_change_taken_as_resolved": "57%"}, "mean bond length": {"bar": "missed, with an error in a change of 2.7% among films, against a bar of 2% and 22% for predicting no change", "least_change_taken_as_resolved": "4%"}, "mean coordination number": {"bar": "missed, with an error in a change of 13% (15% among films), against a bar of 10% and 69% for predicting no change", "least_change_taken_as_resolved": "17%"}}}, "atoms_in_the_cell": {"O": 68, "Si": 10, "Sn": 24}, "density_g_per_cm3": 5.234, "youngs_modulus_gpa": 93.812, "mean_coordination": 5.088, "mean_bond_length_angstrom": 1.956, "formation_energy_ev_per_atom": -2.044, "static_dielectric_constant": 10.658, "refractive_index": 1.919, "bulk_modulus_gpa": 78.46, "shear_modulus_gpa": 36.061, "electronic_dielectric_constant": 3.552, "hse06_gap_between_levels_at_gamma_ev": 2.989, "failures": [], "structure_from_the_learned_potential": {"cubic_cell_side_angstrom": 11.04, "positions_angstrom": {"O": [[8.544, 9.253, 0.896], [7.828, 2.974, 9.47], [4.931, 9.117, 8.305], [7.279, 8.373, 6.795], [10.615, 0.008, 1.18], [2.963, 7.373, 1.592], [4.483, 3.75, 9.306], [1.66, 8.162, 4.396], [10.469, 4.613, 10.038], [3.582, 0.685, 0.224], [7.116, 5.597, 7.743], [0.971, 1.416, 10.114], [11.018, 6.208, 4.261], [8.858, 6.362, 6.079], [10.749, 8.259, 1.922], [9.16, 7.997, 3.811], [5.874, 10.628, 10.192], [7.215, 5.277, 10.291], [7.634, 10.115, 3.861], [9.66, 9.719, 5.993], [1.389, 1.662, 2.532], [0.472, 4.147, 6.641], [2.67, 5.303, 5.817], [2.882, 3.19, 7.352], [8.582, 3.141, 1.509], [4.039, 6.663, 3.953], [4.517, 3.333, 4.555], [0.097, 5.446, 1.486], [8.558, 0.679, 10.203], [5.089, 9.945, 1.96], [4.74, 6.548, 7.76], [8.08, 5.438, 2.861], [3.373, 3.169, 1.241], [0.504, 7.932, 6.959], [3.926, 9.503, 4.171], [10.762, 1.675, 5.964], [6.16, 7.739, 1.706], [4.418, 1.429, 2.599], [1.847, 10.105, 2.189], [3.911, 1.142, 8.53], [6.998, 4.061, 5.006], [7.186, 0.339, 1.541], [8.688, 6.668, 0.811], [7.171, 10.67, 7.95], [9.323, 6.759, 8.785], [4.913, 5.987, 10.996], [1.747, 9.607, 10.444], [1.81, 10.543, 5.453], [1.407, 10.37, 8.132], [10.683, 10.878, 3.606], [2.001, 5.119, 10.769], [9.777, 3.637, 4.651], [5.699, 2.449, 0.402], [0.422, 7.186, 10.566], [5.598, 2.695, 7.298], [10.059, 0.532, 8.177], [7.915, 1.278, 6.216], [6.252, 6.614, 5.31], [9.201, 3.393, 7.38], [10.253, 9.307, 9.608], [2.744, 7.666, 8.897], [5.392, 4.996, 2.301], [7.02, 1.934, 3.653], [1.867, 2.884, 4.935], [2.492, 4.808, 2.866], [7.108, 8.509, 9.826], [3.308, 8.436, 6.435], [5.72, 0.237, 5.246]], "Si": [[3.913, 7.925, 7.827], [0.441, 5.486, 10.934], [4.325, 1.858, 0.968], [6.286, 9.695, 8.926], [10.298, 3.194, 6.116], [4.197, 2.674, 8.126], [2.014, 3.867, 6.197], [0.727, 0.226, 2.406], [2.669, 9.212, 5.167], [7.34, 6.746, 6.499]], "Sn": [[0.2, 10.945, 6.556], [8.338, 1.53, 8.166], [3.435, 5.205, 1.066], [8.808, 4.821, 8.91], [9.049, 7.901, 10.338], [5.531, 5.393, 9.13], [2.53, 0.332, 9.643], [6.593, 9.583, 0.663], [5.377, 5.16, 4.355], [2.009, 6.221, 4.226], [1.43, 8.553, 1.035], [8.268, 3.499, 3.45], [10.5, 0.202, 10.189], [0.951, 8.435, 8.816], [10.201, 7.687, 5.568], [2.861, 2.76, 3.286], [7.577, 1.967, 0.324], [4.431, 8.222, 2.764], [7.588, 10.215, 5.944], [9.845, 6.483, 2.555], [6.166, 2.251, 5.496], [5.993, 0.235, 3.224], [6.811, 5.875, 1.152], [9.362, 9.719, 2.7]]}}, "structure_relaxed_by_dft": {"cubic_cell_side_angstrom": 11.019, "positions_angstrom": {"O": [[8.54, 9.236, 0.895], [7.807, 2.958, 9.454], [4.907, 9.099, 8.292], [7.268, 8.354, 6.782], [10.605, 0.009, 1.174], [2.964, 7.369, 1.577], [4.488, 3.735, 9.32], [1.672, 8.166, 4.361], [10.437, 4.603, 10.009], [3.558, 0.684, 0.221], [7.097, 5.571, 7.718], [0.964, 1.425, 10.062], [11.005, 6.198, 4.259], [8.846, 6.324, 6.073], [10.734, 8.241, 1.935], [9.123, 7.975, 3.806], [5.853, 10.61, 10.18], [7.208, 5.251, 10.273], [7.604, 10.091, 3.854], [9.64, 9.697, 5.978], [1.372, 1.677, 2.547], [0.468, 4.159, 6.657], [2.667, 5.329, 5.832], [2.888, 3.207, 7.36], [8.568, 3.128, 1.518], [4.039, 6.651, 3.933], [4.504, 3.335, 4.551], [0.1, 5.43, 1.487], [8.539, 0.66, 10.19], [5.07, 9.93, 1.934], [4.736, 6.525, 7.739], [8.061, 5.42, 2.856], [3.362, 3.17, 1.244], [0.496, 7.89, 6.949], [3.96, 9.492, 4.167], [10.768, 1.682, 5.953], [6.163, 7.72, 1.711], [4.378, 1.413, 2.608], [1.863, 10.099, 2.189], [3.903, 1.131, 8.502], [6.993, 4.057, 5.01], [7.182, 0.337, 1.55], [8.678, 6.654, 0.808], [7.147, 10.656, 7.935], [9.298, 6.749, 8.752], [4.901, 5.995, 10.966], [1.752, 9.581, 10.423], [1.819, 10.545, 5.434], [1.406, 10.339, 8.104], [10.666, 10.841, 3.609], [1.996, 5.1, 10.738], [9.779, 3.633, 4.628], [5.692, 2.438, 0.429], [0.408, 7.17, 10.545], [5.604, 2.693, 7.3], [10.034, 0.53, 8.154], [7.908, 1.274, 6.186], [6.243, 6.613, 5.285], [9.181, 3.38, 7.36], [10.232, 9.289, 9.58], [2.733, 7.633, 8.876], [5.39, 4.979, 2.291], [6.989, 1.936, 3.636], [1.869, 2.908, 4.946], [2.481, 4.811, 2.858], [7.094, 8.491, 9.805], [3.294, 8.418, 6.415], [5.694, 0.237, 5.249]], "Si": [[3.901, 7.901, 7.804], [0.435, 5.47, 10.91], [4.305, 1.852, 0.974], [6.264, 9.677, 8.912], [10.288, 3.199, 6.104], [4.198, 2.67, 8.128], [2.013, 3.889, 6.214], [0.73, 0.232, 2.409], [2.679, 9.213, 5.146], [7.326, 6.723, 6.482]], "Sn": [[0.199, 10.925, 6.533], [8.311, 1.52, 8.143], [3.427, 5.199, 1.054], [8.79, 4.808, 8.872], [9.036, 7.882, 10.314], [5.526, 5.38, 9.115], [2.522, 0.323, 9.616], [6.594, 9.573, 0.664], [5.377, 5.151, 4.338], [2.012, 6.222, 4.224], [1.428, 8.546, 1.046], [8.253, 3.489, 3.451], [10.479, 0.199, 10.165], [0.942, 8.402, 8.799], [10.17, 7.661, 5.56], [2.845, 2.775, 3.286], [7.568, 1.961, 0.325], [4.431, 8.209, 2.749], [7.565, 10.194, 5.929], [9.826, 6.464, 2.555], [6.149, 2.251, 5.487], [5.958, 0.233, 3.223], [6.809, 5.859, 1.148], [9.339, 9.696, 2.703]]}}, "run_times": ["melt and quench on the learned potential PET-MAD-S 1.6, 6 runs (99 to 102 atoms): 2,658 to 4,437 s each on 16 vCPUs (AMD EPYC, Intel Xeon).", "r²SCAN response to a field in our DFT code, 4 runs (99 to 102 atoms): 25 to 31 s each on one H100."]}